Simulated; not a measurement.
{"material": "amorphous Hf₈₅Si₁₅ oxynitride with 22% N", "nominal_atomic_percent": {"Hf": 30.34, "N": 14.15, "O": 50.16, "Si": 5.35}, "how_its_cells_were_made": "The learned potential PET-MAD-S 1.6 cooled 6 melts of about 99 atoms (starting temperature 4300 to 4500 K) at 95 to 290 K/ps, with its pressure corrected to DFT's, to 45% of their starting temperature, and then to 300 K in a few ps. VASP, in r²SCAN+rVV10 without spin, then relaxed each glass's atoms and volume at 0 K. Springs kept the hot anions from pairing. So fast a quench leaves more disorder than a real glass has, and the composition may really crystallise or unmix.", "cell": "Number 4 of 6. One cell's values scatter about the glass's.", "atoms_in_the_cell": {"Hf": 30, "N": 14, "O": 49, "Si": 5}, "structure": {"method": "A learned potential's quench, last relaxed in r²SCAN+rVV10 by our DFT code.", "cubic_cell_side_angstrom": 10.614, "positions_angstrom": {"Hf": [[1.34, 2.54, 9.98], [10.08, 2.51, 2.18], [6.58, 0.52, 2.56], [1.31, 5.05, 4.29], [7.55, 8.7, 9.3], [0.99, 4.75, 7.71], [9.23, 8.95, 1.61], [4.26, 8.35, 9.53], [1.35, 2.04, 5.47], [5.1, 2.83, 10.5], [6.56, 8.81, 4.72], [1.55, 10.52, 7.69], [6.4, 3.18, 7.26], [3.65, 10.06, 4.07], [8.64, 6.31, 3.81], [0.53, 8.01, 9.51], [9.58, 10.55, 4.62], [3.87, 7.17, 5.97], [4.04, 5.24, 8.32], [8.54, 0.81, 7.39], [5.04, 5.25, 3.68], [2.76, 5.31, 0.73], [6.95, 6.27, 6.61], [2.11, 10.37, 1.14], [10.36, 5.61, 1.37], [8.46, 3.23, 4.61], [6.6, 6.18, 1.13], [1.01, 8.21, 3.8], [8.47, 3.96, 9.67], [9.87, 7.71, 6.51]], "N": [[10.14, 1.85, 4.24], [3.19, 3.13, 0.82], [4.97, 9.39, 5.93], [8.23, 0.03, 9.22], [1.84, 2.26, 7.7], [8.19, 7.61, 5.29], [3.15, 0.87, 2.63], [4.51, 3.27, 3.23], [5.67, 6.87, 4.96], [4.56, 3.03, 8.53], [3.75, 2.51, 5.82], [0.17, 6.58, 4.97], [9.77, 4.46, 3.15], [2.63, 5.76, 7.08]], "O": [[2.21, 0.22, 5.57], [3.24, 5.7, 4.52], [10.29, 3.51, 8.96], [0.44, 3.84, 0.82], [10.16, 7.29, 2.53], [3.79, 0.5, 7.75], [6.27, 1.05, 7.12], [7.22, 2.38, 9.21], [10.5, 9.18, 7.98], [8.13, 5.06, 5.44], [8.77, 2.31, 0.46], [8.35, 2.63, 6.59], [10.56, 6.45, 8.06], [6.98, 5.24, 2.94], [5.68, 9.54, 8.57], [3.78, 6.43, 10.03], [6.19, 1.28, 0.6], [7.53, 4.75, 8.1], [1.68, 5.74, 2.39], [1.07, 6.38, 0.01], [7.74, 7.54, 2.23], [6.34, 3.18, 5.11], [1.66, 0.54, 9.63], [5.44, 9.4, 3.09], [5.38, 4.85, 6.76], [6.11, 4.46, 0.01], [2.48, 9.0, 2.64], [7.85, 2.07, 3.02], [7.96, 9.93, 3.48], [0.61, 3.94, 5.88], [4.6, 5.89, 1.85], [1.8, 3.06, 3.45], [5.42, 0.94, 4.24], [10.52, 9.82, 2.97], [4.98, 7.07, 7.8], [10.48, 0.84, 6.67], [0.16, 9.14, 5.39], [2.37, 8.66, 8.6], [0.53, 9.13, 0.58], [2.67, 8.36, 4.99], [6.17, 7.74, 10.46], [8.04, 10.52, 1.08], [0.8, 1.42, 1.15], [8.53, 5.41, 0.44], [8.09, 10.13, 6.01], [2.26, 4.39, 9.38], [8.02, 7.57, 7.81], [9.12, 8.01, 10.38], [3.72, 9.66, 0.21]], "Si": [[7.76, 1.11, 10.45], [3.12, 2.55, 2.51], [4.94, 2.44, 4.65], [3.51, 2.16, 7.45], [5.22, 10.41, 7.24]]}}, "density": {"method": "The volume that VASP's r²SCAN+rVV10 gave after the learned potential's quench.", "known_error": "It was 4% from the measured density (root mean square) in 45 oxide glasses and dense films.", "g_per_cm3": 8.99}, "thermal_conductivity": {"method": "Calculated by the harmonic theory of Allen and Feldman, in r²SCAN+rVV10 without spin, by our plane-wave PAW DFT code. That relaxed the cell's atoms again at its volume, to 0.003 eV/Å, and found its force constants by perturbation theory, at 500 eV and Γ. They were interpolated to 4×4×4 wavevectors, with the long-ranged forces of the Born charges. A mode's diffusivity sums its couplings to the others by the heat flux, and we gave that sum's delta function a Gaussian's standard deviation of 1.2 meV, which is four spacings of the lower half of the modes. The modes have Bose–Einstein statistics, and the structure is frozen at every temperature. Anharmonicity, the long free paths of sound waves, any electrons' heat and a film's interfaces are left out.", "known_error": "It usually reads low, and it failed its check on films. For about 55 bulk oxide glasses at room temperature, it gave a median 0.8 of the measured value, and 0.65 to 1.1 for eight in ten. About a quarter of those were measured as diffusivities, which we multiplied by our own heat capacities. For 19 oxide and nitride films the median was 0.8 too, but that range was 0.5 to 1.6, and it predicted the changes between one laboratory's films no better than assuming none. In–Zn and In–Ga–Zn oxides read 0.45 to 0.75, and no oxide of Hf or Zr could be checked. Other temperatures are nearly unchecked, and the cold values can be much lower still, as Si₃N₄'s was at 100 K.", "at_300_k_w_per_m_k": 0.821, "along_x_y_and_z_at_300_k_w_per_m_k": [0.768, 0.822, 0.873], "by_temperature_w_per_m_k": {"100 K": 0.395, "150 K": 0.545, "200 K": 0.665, "250 K": 0.755, "300 K": 0.821, "400 K": 0.906, "500 K": 0.954, "600 K": 0.983}}, "dielectric_response": {"method": "Perturbation theory in r²SCAN+rVV10 by our DFT code, on a shifted 2×2×2 mesh, with the ions' part from the harmonic modes at Γ. One soft mode can dominate that part in a cell.", "known_error": "These weren't themselves checked against measurements. In 356 oxide cells both constants were a median 2% above those of a method in VASP, whose static constant erred by about 25% against measured oxides. That one was 1.6 to 1.8 times too high for five of nine films with much La or Zr, and only 0.4 to 0.6 of the four highest measured constants, those of Nb₂O₅, SrTa₂O₆, LaLuO₃ and a bismuth borate.", "electronic_dielectric_constant": 4.83, "static_dielectric_constant": 19.9, "mean_born_charges_e": {"Hf": 4.92, "N": -2.95, "O": -2.53, "Si": 3.5}}, "notes_on_the_results": {"remarks": ["1 of the 6 melts showed Bragg peaks at first, and ended amorphous only when cooled again, faster."]}, "run_times": ["r²SCAN+rVV10 relaxation, perturbation theory with a field and Allen–Feldman sums in our DFT code (98 atoms): 893 s on 16 vCPUs (AMD EPYC)."]}